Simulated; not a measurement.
{"formula": "Ca5Al6O14", "space_group": "Cmc2_1", "property": "surface energy and band edges", "of": {"face": "(0 1 0)", "termination": "2 O (out of CaO2), with half a plane of Al2O2 at 0.24 Å, Ca (out of CaO2) at 0.54 Å and 2 O at 0.98 Å beneath it as cut"}, "method": {"name": "r²SCAN on a slab, with HSE06 for the band edges that are marked so", "program": "dft", "known_error": "In our tests on ten faces, ionisation energies were on average 0.4 eV off in HSE06 and 0.8 in r²SCAN, and up to 1.1 and 1.7 too low (MgO), and seven faces' affinities 0.3 and 0.4 eV off on average, and up to 0.9 and 1.2; the surface energy is untested."}, "notes": ["The band edges are the crystal's own, and leave out the face's states in the gap.", "The cut isn't flat, but goes round some atoms.", "The cut breaks 15.5 Ca–O (2.36 to 2.60 Å) and 5.2 Al–O (1.78 to 1.80 Å) bonds per nm², for the two new faces together.", "The slab is bare and stoichiometric. A learned potential (PET-OMat) chose its cut and starting positions, from which r²SCAN relaxed it, with its middle held. A reconstruction may have been missed.", "The remaining notes are on the crystal's structure and ground state.", "The gap in r²SCAN is typically 20 to 30% too narrow, by our tests."], "caution": "Some of these results are doubtful; see the notes after them.", "structure": {"cell": {"a": 11.265, "b": 10.978, "c": 10.284}, "sites": [["Ca", "4a", 0, 0.0246, 0], ["Ca", "8b", 0.1417, 0.3182, 0.0423], ["Ca", "8b", 0.1586, 0.3936, 0.4917], ["Al", "4a", 0, 0.201, 0.3018], ["Al", "4a", 0, 0.4988, 0.7784], ["Al", "8b", 0.1434, 0.1459, 0.7325], ["Al", "8b", 0.2442, 0.0985, 0.2657], ["O", "4a", 0, 0.1272, 0.6737], ["O", "4a", 0, 0.1987, 0.1328], ["O", "4a", 0, 0.3544, 0.3527], ["O", "4a", 0, 0.4929, 0.1093], ["O", "8b", 0.1271, 0.4358, 0.8562], ["O", "8b", 0.1263, 0.1317, 0.3702], ["O", "8b", 0.1593, 0.1488, 0.9015], ["O", "8b", 0.2152, 0.2766, 0.6656], ["O", "8b", 0.2261, 0.0249, 0.6565]], "relaxed_in": "r²SCAN", "starting_structure": "a measured one from the Crystallography Open Database", "slab": {"atoms": 150, "thickness_A": 16.5, "surface_cell": {"a": 10.28, "b": 11.26, "gamma": 90.0}}}, "values": {"surface_energy_J_per_m2": 1.5, "ionisation_energy_eV": 6.66, "electron_affinity_eV": 1.67, "ionisation_energy_hse06_eV": 7.4, "electron_affinity_hse06_eV": 1.41, "gap_at_face_eV": 3.01, "filled_surface_states_above_valence_top_eV": 1.32, "empty_surface_states_below_conduction_bottom_eV": 0.66, "tensile_surface_stress_averaged_over_directions_N_per_m": 0.3, "outer_atoms_move_out_from_slab_middle_A": {"O": -0.28}}, "ground_state": {"method": "r²SCAN", "program": "dft", "energy_above_hull_meV_per_atom": 0, "magnetic_order": "none"}, "notes_on_the_results": {"notes": ["The gap at the face isn't converged with thickness: a thinner slab's is at most 2.54 eV.", "The surface stress isn't converged with thickness: a thinner slab gives 0.7 N/m."]}, "run_times": {"this_property": ["The learned potential PET-OMat, first guess at the structure, which DFT may not use (50 atoms): 15 s on 4 vCPUs (AMD EPYC).", "The learned potential PET-OMat, screening and relaxations of candidate slabs, 6 runs: from 3.1 min (at most 128 atoms, 1 face) to 16 min (at most 200 atoms, 8 faces) on 16 vCPUs (AMD EPYC), summing to 42 min.", "r²SCAN relaxation in a fixed cell, 6 runs (cell with vacuum): from 47 s (100 atoms, 4 k-points, 6 steps) to 2.1 min (150 atoms, 6 k-points, 5 steps) on 16 vCPUs (AMD EPYC), summing to 7.9 min.", "r²SCAN single point, 14 runs: from 21 s (50 atoms, 3×3×3 k-mesh) to 3.1 min (100 atoms, 49 k-points, cell with vacuum) on 16 vCPUs, summing to 15 min.", "r²SCAN single point, 4 runs (50 atoms): from 42 s (20 k-points) to 70 s (24 k-points) on 4 vCPUs (AMD EPYC), summing to 3.7 min.", "r²SCAN single point with band energies, 3 runs (150 atoms, cell with vacuum): from 2.4 min (4 k-points, bands at 12 k-points) to 4.5 min (6 k-points, bands at 14 k-points) on 16 vCPUs (AMD EPYC), summing to 9.3 min.", "r²SCAN single point with band energies, 2 runs (50 atoms, bands at 1 k-point): 23 s (8 k-points) and 36 s (16 k-points) on 4 vCPUs (AMD EPYC).", "HSE06 single point (50 atoms, 8 k-points): 32 s on 16 vCPUs (AMD EPYC).", "HSE06 single point, 2 runs (100 atoms, 4 k-points, cell with vacuum): 29 to 46 min each on 32 vCPUs.", "Together these used 61 vCPU-hours.", "These runs were for 5 cuts of its faces together."]}}